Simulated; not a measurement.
{"title": "Re dissolved in RhSi", "series": ["Guests in RhSi, between the sites", "Guests in RhSi, on the Rh site", "Guests in RhSi, on the Si site", "Re in silicides, between the sites", "Re in silicides, on a metal's site", "Re in silicides, on a non-metal's site"], "method": "Plane-wave PAW DFT in our DFT code, in a neutral periodic cell of the ideal crystal, of fixed size, at 0 K, with no zero-point energy or spin–orbit coupling. The learned potential PET-OMat-S 1.0 proposed starting structures, and gives none of the values. r²SCAN relaxed them with quicker settings: a 2×2×2 k-mesh, a smearing of 0.2 eV, coarser grids, larger cores for a host's late metals, and plane waves that fade out around 390 eV. r²SCAN's energies are single points at those structures, on a 6×6×5 mesh (interpolated from a coarser one) with that cutoff at 450 eV and a search for lower electronic and magnetic states, and are extrapolated from a smearing of 0.1 eV to none. PBEsol, RPBE and optB86b-vdW gave single points on the coarse mesh, with spin only where r²SCAN has moments and with those structures stretched to each one's own lattice, and take r²SCAN's correction for the mesh.", "definitions": "A solution energy is that of putting one guest atom in the crystal, and is positive where that costs energy. The guest comes from hexagonal close-packed Re. A removed host atom goes to a reservoir at either of two limits. Each is where the host meets that pure element (face-centred cubic Rh; diamond-cubic Si) or, if that comes first, where the other element's vacancies cost nothing. Each method has its own limits, which are named as in r²SCAN. These are outer bounds, which ignore antisites, the host's other compounds and any that the guest would form. A relaxation volume is by how much the defect would swell the crystal at a fixed shape (which the bulk modulus also assumes), from the cell's pressure. The strain energy is roughly what that swelling would take off the solution energy, and hasn't been taken off. A route's highest saddle includes the making of any vacancy, and so is its activation energy in equilibrium, along its easiest direction. Routes and sites that aren't listed aren't compared, and may be lower.", "known_errors": "These solution energies haven't been checked against measurements. Interstitials' barriers in compounds haven't been checked against measurements. In compounds, activation energies were on average 51% off the measured ones, and 9 of 10 were too high. That misses our mark for the values. In tests, a final mesh 1.6 times as dense moved 9 solution energies by 0.03 eV on average (0.9% of their size, and 0.06 eV at most). Cells of twice the size moved 15 solution energies by 0.05 eV on average (1.4% of their size, and 0.19 eV at most). VASP in our DFT code's place moved 9 solution energies by 0.01 eV on average (0.3% of their size, and 0.03 eV at most).", "host": {"name": "RhSi", "structure": "MnP type", "space_group": "Pnma (62)", "r²SCAN lattice constants, Å": [5.545, 3.092, 6.376], "r²SCAN bulk modulus, GPa": 218, "supercell": "96 sites, at least 11.26 Å from their images", "formation energy, eV per atom": {"r²SCAN": -0.85, "PBEsol": -0.88, "RPBE": -0.79, "optB86b-vdW": -0.78}, "r²SCAN mean Bader charges, e": {"Rh": -0.81, "Si": 0.81}, "r²SCAN chemical potentials, in eV from the pure elements'": {"Rh-rich": {"Rh": 0.0, "Si": -1.69}, "Si-rich": {"Rh": -1.69, "Si": 0.0}}}, "sites": {"on the Rh site": {"solution energy, eV": {"against pure Rh": {"r²SCAN": 1.64, "PBEsol": 1.61, "RPBE": 1.58, "optB86b-vdW": 1.59}, "Rh-rich": {"r²SCAN": 1.64, "PBEsol": 1.61, "RPBE": 1.58, "optB86b-vdW": 1.59}, "Si-rich": {"r²SCAN": -0.05, "PBEsol": -0.16, "RPBE": 0.0, "optB86b-vdW": 0.02}}, "agreement": "r²SCAN, PBEsol, RPBE and optB86b-vdW put its value against pure Rh from 1.58 to 1.64 eV, a spread of 4% of r²SCAN's value.", "in r²SCAN": {"guest's nearest atoms' distances, Å": {"Si": [2.43, 2.44, 2.44, 2.47, 2.47, 2.47], "Rh": [2.88, 2.92, 3.0, 3.0, 3.06, 3.06]}, "guest's Bader charge, e": -0.54, "guest's Bader volume, Å³": 17.5, "guest's moment, μB": 0.0, "relaxation volume, Å³": 1.3, "those distances in the perfect crystal, Å": {"Si": [2.41, 2.41, 2.42, 2.47, 2.51, 2.51], "Rh": [2.84, 2.84, 3.01, 3.01, 3.09, 3.09]}, "guest's distance from the site, Å": 0.06, "largest move of a host atom, Å": 0.06, "strain energy of the fixed cell, eV": 0.0, "atoms around the guest (x y z from it, Å)": "Si -1.81 0.00 -1.62; Si -1.07 1.52 1.59; Si -1.07 -1.52 1.59; Si 0.96 0.00 2.27; Si 1.72 1.54 -0.89; Si 1.72 -1.54 -0.89; Rh 2.80 0.00 0.66; Rh -2.85 0.00 0.64; Rh -0.06 1.57 -2.55; Rh -0.06 -1.57 -2.55; Rh -0.03 -3.06 0.05; Rh -0.03 3.06 0.05"}}, "on the Si site": {"solution energy, eV": {"against pure Si": {"r²SCAN": 4.27, "PBEsol": 4.48, "RPBE": 4.0, "optB86b-vdW": 4.07}, "Rh-rich": {"r²SCAN": 2.58, "PBEsol": 2.71, "RPBE": 2.42, "optB86b-vdW": 2.51}, "Si-rich": {"r²SCAN": 4.27, "PBEsol": 4.48, "RPBE": 4.0, "optB86b-vdW": 4.07}}, "agreement": "r²SCAN, PBEsol, RPBE and optB86b-vdW put its value against pure Si from 4.00 to 4.48 eV, a spread of 11% of r²SCAN's value.", "in r²SCAN": {"guest's nearest atoms' distances, Å": {"Rh": [2.43, 2.44, 2.55, 2.57, 2.67, 2.68], "Si": [2.55, 2.55]}, "guest's Bader charge, e": 0.38, "guest's Bader volume, Å³": 15.5, "guest's moment, μB": 0.0, "relaxation volume, Å³": 6.0, "those distances in the perfect crystal, Å": {"Rh": [2.41, 2.41, 2.42, 2.47, 2.51, 2.51], "Si": [2.66, 2.66, 3.09, 3.09]}, "guest's distance from the site, Å": 0.23, "largest move of a host atom, Å": 0.22, "strain energy of the fixed cell, eV": 0.02, "atoms around the guest (x y z from it, Å)": "Rh -0.80 1.75 1.49; Rh -0.80 -1.75 1.49; Si -1.86 -1.53 -0.83; Rh -0.78 0.00 -2.43; Si -1.86 1.54 -0.83; Rh 1.94 0.00 -1.69; Rh 1.94 -1.63 0.85; Rh 1.94 1.63 0.85; Si 0.23 -3.16 -0.12; Si 0.23 3.16 -0.12; Si -2.52 0.00 2.33"}}, "added, as an interstitial": {"solution energy, eV": {"r²SCAN": 4.05, "PBEsol": 4.11, "RPBE": 3.77, "optB86b-vdW": 3.86}, "agreement": "r²SCAN, PBEsol, RPBE and optB86b-vdW put it from 3.77 to 4.11 eV, a spread of 8% of r²SCAN's value.", "in r²SCAN": {"form": "The guest is on a site of Rh, 0.04 Å from its centre. An atom of Rh (2.6 Å from the guest) lies off the sites, 2.2 Å from an atom of Si.", "guest's nearest atoms' distances, Å": {"Si": [2.42, 2.43, 2.43, 2.46, 2.59, 2.59], "Rh": [2.63, 2.86, 2.89]}, "guest's Bader charge, e": -0.42, "guest's Bader volume, Å³": 17.2, "guest's moment, μB": 0.0, "relaxation volume, Å³": 21.4, "atoms around the guest (x y z from it, Å)": "Si 1.73 0.00 1.70; Si 1.05 1.53 -1.56; Si 1.05 -1.53 -1.56; Si -0.96 0.00 -2.27; Si -1.69 1.82 0.73; Si -1.69 -1.83 0.73; Rh -1.74 0.00 1.96; Rh -2.78 0.00 -0.66; Rh 2.82 0.00 -0.63; Rh 0.04 3.15 -0.05; Rh 0.04 -3.15 -0.05; Rh 0.06 1.81 2.59; Rh 0.06 -1.82 2.59", "strain energy of the fixed cell, eV": 0.24}}}, "compared": {"Rh-rich": {"lowest of these sites": {"r²SCAN": "Rh site", "PBEsol": "Rh site", "RPBE": "Rh site", "optB86b-vdW": "Rh site"}, "each route's highest saddle over the guest on its lowest site, eV": {"as an interstitial": {"r²SCAN": 3.8, "PBEsol": 3.95, "RPBE": 3.53, "optB86b-vdW": 3.69}, "by Rh vacancies": {"r²SCAN": 5.76, "PBEsol": 5.65, "RPBE": 5.27, "optB86b-vdW": 5.39}}, "lowest of these routes": {"r²SCAN": "as an interstitial", "PBEsol": "as an interstitial", "RPBE": "as an interstitial", "optB86b-vdW": "as an interstitial"}}, "Si-rich": {"lowest of these sites": {"r²SCAN": "Rh site", "PBEsol": "Rh site", "RPBE": "Rh site", "optB86b-vdW": "Rh site"}, "each route's highest saddle over the guest on its lowest site, eV": {"as an interstitial": {"r²SCAN": 5.49, "PBEsol": 5.72, "RPBE": 5.11, "optB86b-vdW": 5.26}, "by Rh vacancies": {"r²SCAN": 4.07, "PBEsol": 3.88, "RPBE": 3.69, "optB86b-vdW": 3.82}}, "lowest of these routes": {"r²SCAN": "by Rh vacancies", "PBEsol": "by Rh vacancies", "RPBE": "by Rh vacancies", "optB86b-vdW": "by Rh vacancies"}}}, "run_times": ["r²SCAN relaxation of the perfect supercell, in our DFT code (96 atoms): 36 s on 16 vCPUs (AMD EPYC).", "r²SCAN single points at the full cutoff, on the fine mesh with a search for lower electronic states, and on the coarse mesh, in our DFT code, 10 runs (96 to 97 atoms): 28 to 82 s each on one H100.", "single points in PBEsol, RPBE, optB86b-vdW, in our DFT code, 4 runs (96 to 97 atoms): 8 to 56 s each on one H100.", "relaxations of a reference crystal or molecule in each functional, in our DFT code, 8 runs (1 to 8 atoms): 6 to 69 s each on 8 vCPUs (AMD EPYC).", "a search for single sites' forms with the learned potential PET-OMat-S 1.0, which only proposes structures, 2 runs (96 atoms): 37 to 43 s each on 4 vCPUs (Intel Xeon).", "r²SCAN relaxations of one site, in our DFT code, 2 runs (96 atoms): 121 to 140 s each on 8 vCPUs (AMD EPYC 9755).", "a search for forms and paths with the learned potential PET-OMat-S 1.0, which only proposes structures, 2 runs (97 atoms): 923 to 1,773 s each on 8 vCPUs (AMD EPYC, Intel Xeon).", "a stretch of the search for the lowest path, which is many r²SCAN relaxations and elastic bands, in our DFT code (97 atoms): 466 s on one H100."]}